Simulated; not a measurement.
{"formula": "Ag4Se2S", "space_group": "C2/m", "property": "relaxed structure and formation energy", "method": {"name": "r²SCAN", "program": "dft", "known_error": "On compounds other than oxides and halides in our tests, it missed measured formation enthalpies by 0.06 eV per atom and volumes by 1.6% on average. Its competing phases and elements may have used any of our builds. Put on one zero, their energies agreed within 0.13 meV per atom in nine of ten, but about one magnetic run in fifty ended in another state."}, "notes": ["A learned potential took the relaxation's first steps, and DFT finished it. No distortion of lower symmetry was looked for, except any that an order of spins or orbitals brings, so the crystal may be unstable against one.", "The hull is built from a list of measured and predicted phases of these elements, in the same method. Most of those were relaxed by a learned potential and then loosely by DFT, which in a few left the potential's cell as it was.", "In our tests the cohesive energies of 22 transition metals missed by 0.4 eV per atom on average, and a compound carries its elements' errors in proportion.", "The states at the Fermi level are averaged over about 0.1 eV.", "A label such as Ag1 counts that element's sites, in the structure's order.", "The formation energy is relative to fcc Ag, trigonal Se and orthorhombic S₈.", "Our list of phases has no other structure of this formula, so none was compared.", "r²SCAN puts Cu's and Ag's filled d levels too high, so such a compound's gap is typically 0.6 to 1.1 eV too narrow, and can close."], "structure": {"cell": {"a": 11.824, "b": 4.251, "c": 7.171, "beta": 125.79}, "sites": [["Ag", "4i", 0.1524, 0, 0.8584], ["Ag", "4i", 0.3538, 0, 0.7615], ["Se", "4i", 0.3709, 0, 0.394], ["S", "2a", 0, 0, 0]], "relaxed_in": "r²SCAN", "before_relaxation": {"source": "a calculated one from the Alexandria database", "space_group": "C2/m", "cell": {"a": 11.981, "b": 4.24, "c": 7.244, "beta": 125.97}, "sites": [["Ag", "4i", 0.151, 0, 0.8598], ["Ag", "4i", 0.3502, 0, 0.7581], ["Se", "4i", 0.3698, 0, 0.3927], ["S", "2a", 0, 0, 0]]}}, "values": {"formation_energy_eV_per_atom": -0.054, "energy_above_hull_meV_per_atom": 64, "cohesive_energy_eV_per_atom": 2.84, "band_gap_eV": 0.0, "states_at_fermi_level_per_eV_per_atom": 0.15, "unenhanced_sommerfeld_coefficient_mJ_per_K2_per_mol_of_atoms": 0.36, "density_g_per_cm3": 7.06, "volume_Å3_per_atom": 20.89, "magnetic_order": "none", "dimensions_of_bonding": 3, "is_polar": false, "nearest_neighbours_Å": {"Se–Se": 2.49, "Ag–S": 2.53}, "neighbours": {"Ag1": "1 S at 2.53 Å, 3 Se (2 at 2.70 and 1 at 3.13 Å) and 3 Ag (1 at 2.84 and 2 at 2.91 Å) [AgSSe₃, with angles of 77, 104, 117 and 121°; 2 more Se at 3.70 Å]", "Ag2": "2 S at 2.64 Å, 3 Se (1 at 2.76 and 2 at 3.06 Å) and 2 Ag at 2.84 and 3.13 Å", "Se": "1 Se at 2.49 Å and 6 Ag at 2.70 to 3.13 Å", "S": "6 Ag (2 at 2.53 and 4 at 2.64 Å)"}, "lowest_mixture_of_other_formulas": [{"formula": "Ag2Se", "space_group": "P2_12_12_1", "share_of_atoms": 0.714, "formation_energy_eV_per_atom": -0.132, "structure_is_from": "the Materials Project"}, {"formula": "AgS2", "space_group": "Pa-3", "share_of_atoms": 0.214, "formation_energy_eV_per_atom": -0.08, "structure_is_by_analogy": true}, {"formula": "AgSe2", "space_group": "Pnnm", "share_of_atoms": 0.071, "formation_energy_eV_per_atom": -0.088, "structure_is_by_analogy": true}], "energy_above_that_mixture_meV_per_atom": 64}, "notes_on_the_results": {"notes": ["Through its 3 Se and 1 S, Ag1 shares edges with 5 Ag, and corners with 10 Ag (Ag–S/Se–Ag 95 to 180°). Through its 3 Se and 2 S, Ag2 shares edges with 8 Ag, and corners with 9 Ag (Ag–S/Se–Ag 95 to 180°).", "No lower state came from starting with parallel spins.", "It has no gap, as the valence and conduction bands overlap, by at least 0.32 eV."]}, "run_times": {"relaxation_and_ground_state": ["The learned potential PET-MAD, first guess at the structure, which DFT may not use (7 atoms): 9 s on 4 vCPUs (Intel Xeon).", "r²SCAN single point, 4 runs (7 atoms): from 14 s (72 k-points, spin-polarised) to 30 s (240 k-points, spin-polarised, light settings) on 4 vCPUs (Intel Xeon), summing to 90 s.", "r²SCAN single point (7 atoms, 672 k-points): 12 s on 16 vCPUs (Intel Xeon).", "r²SCAN relaxation (7 atoms, 288 k-points, 7 steps): 19 s on 16 vCPUs (Intel Xeon).", "r²SCAN single point with band energies, 2 runs (7 atoms, 288 k-points): 21 s (bands at 418 k-points) and 87 s (bands at 1,385 k-points) on 16 vCPUs.", "r²SCAN single point with band energies, 2 runs (7 atoms, 288 k-points, bands at 41 k-points): 15 to 23 s each on 4 vCPUs (Intel Xeon).", "Together these used 46 vCPU-minutes."]}}